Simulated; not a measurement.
{"material": "amorphous SiO₂/largely crystalline HfO₂ with an oxide layer of 50% B and 50% Mg", "family": "dipole layers between amorphous silica and largely crystalline hafnia", "design": {"dopant": "Mg", "codopant": "B", "share": 50}, "added_cations_1e14_per_cm2": {"B": 3.63, "Mg": 3.63}, "method": "Learned potentials made this structure. NEP89 quenched the two films, and PET-MAD relaxed them, and then, with every mass set to 25 u, melted the middle of the stack at 5000 K, held it at 3200 K for 4.5 ps, cooled it to 1400 K in 9 ps and then to 100 K, and relaxed it. r²SCAN at 500 eV (PAW, Γ point, dipole correction) then relaxed it for up to 12 steps, towards 0.12 eV/Å. Atoms tagged 0 stayed where the potentials put them, and those tagged 2 moved as one body. The undoped stacks' and crystalline oxides' values were calculated beforehand in the DFT code, with the same PAW files. A threshold shift is the vacuum step of a blank, which is the same stack with a layer of HfO₂, less this stack's.", "check_against_measurements": "This method missed its check: for six elements, differences between mean shifts were 0.32 V off, where 0.25 was allowed and predicting no change gives 0.44. That supports a large change's direction, and not its size. The other quantities are unchecked.", "limits": "There is no silicon channel, gate metal or fixed charge, and the layer was put at the interface by hand. The potentials have no explicit long-range electrostatics. PET-MAD's energies favour large dipoles more than r²SCAN's do, so it probably exaggerates differences between layers. The slab's free faces can set its gap. The melt's height is fixed by an assumed volume for each oxide, which the added thickness mostly repeats.", "note": "This is one small glass. Its step scatters from glass to glass by 0.6 to 1.2 V, depending on the layer, so only the mean of many is a prediction. A state's shares are as the DFT code divides it among the atoms, and another division would give other shares.", "zero_of_the_shifts": "The blank only adds HfO₂ to HfO₂, which should shift nothing, yet its vacuum step lies 0.26 ± 0.05 V from that of the stack with no layer, for an unknown cause. So the zero of these shifts is unsure by about that much, and those from the blank were mostly more negative than the measured ones. This layer's mean shift is negative from the blank and positive from the stack with no layer, so the calculation doesn't show which way it moves a threshold.", "threshold_shift_of_all_cells_V": {"mean": -0.23, "standard_error": 0.079, "cells": 127, "mean_from_the_stack_with_no_layer": 0.039}, "r2SCAN": {"vacuum_step_hafnia_less_silica_eV": -1.373, "slab_gap_eV": 3.461, "highest_filled_state_shares": {"O": 0.94, "Si": 0.01, "Hf": 0.01, "Mg": 0.01, "B": 0.03}, "lowest_empty_state_shares": {"O": 0.47, "Si": 0.0, "Hf": 0.53, "Mg": 0.0, "B": 0.0}, "threshold_shift_V": 0.283, "largest_force_left_eV_per_angstrom": 0.045, "dopants": {"B": {"effective_coordination_number": 2.95, "oxygen_bond_angstrom": 1.374, "share_of_its_oxygens_on_Si": 0.17, "share_of_its_oxygens_on_Hf": 0.67}, "Mg": {"effective_coordination_number": 4.02, "oxygen_bond_angstrom": 2.047, "share_of_its_oxygens_on_Si": 0.5, "share_of_its_oxygens_on_Hf": 0.57}}, "Si_O_Si_bridges": 44, "oxygens_on_one_Si": 8, "O_O_bonds": 0}, "structure_from_the_learned_potentials": {"cell_angstrom": [10.5, 10.5, 29.0], "elements": "O O O Si O O Si Si O O O O O O Si O O Si Si O O O Si O O Si Si Si Si O O O Si Si O O O O O O O O O Si O Si O O O O O O Si Si Si O Si O Si O Si O O Si O Si Si O O O O O O O Hf Hf O O O Hf O O O Hf O Hf Hf O O O O Hf O Hf O O Hf O Hf O Hf O O Hf O Hf O O O O O O Hf O O O O Hf Hf Hf O O O O O Hf O Hf O O O Hf Hf Hf O O Hf O Hf O O O O O Mg O O Mg B B O O B O O O O Mg O B Mg O", "tags": "010101000100110001111001111100000010100001110011001100111000000011110011212111122111122221111111211112222122122221112211222111121211211221221121111111111111111111", "positions_angstrom": [[1.491, 1.993, 9.091], [2.388, 4.517, 10.438], [9.067, 2.102, 5.585], [5.015, 9.953, 13.384], [9.126, 8.83, 7.743], [2.007, 5.857, 12.75], [10.117, 4.784, 8.467], [3.852, 3.66, 6.754], [1.049, 8.034, 7.809], [4.223, 0.219, 12.205], [8.272, 7.332, 5.742], [5.706, 0.946, 8.312], [7.433, 2.104, 10.026], [0.266, 10.18, 9.148], [5.2, 6.271, 7.369], [8.322, 10.027, 5.547], [3.523, 3.583, 8.314], [0.696, 0.927, 10.042], [1.088, 4.927, 13.721], [0.921, 6.087, 17.515], [7.495, 7.671, 10.838], [2.605, 4.09, 5.842], [10.39, 8.672, 8.745], [1.739, 0.347, 11.146], [9.323, 6.257, 12.084], [8.461, 2.133, 11.274], [6.458, 8.906, 10.918], [9.66, 4.738, 11.592], [1.323, 4.971, 6.216], [8.034, 4.657, 5.939], [4.728, 7.453, 6.363], [4.507, 6.543, 8.816], [7.152, 0.854, 9.063], [3.943, 8.838, 6.659], [2.88, 7.154, 10.596], [4.949, 4.838, 6.664], [10.104, 4.769, 10.051], [9.481, 3.463, 7.763], [6.614, 1.457, 5.866], [8.233, 0.871, 7.844], [0.058, 4.29, 5.477], [7.185, 10.071, 10.052], [1.609, 3.851, 14.804], [3.887, 7.849, 9.502], [1.112, 4.947, 7.844], [1.286, 8.006, 6.197], [9.922, 1.649, 10.749], [3.469, 2.259, 10.779], [4.82, 10.1, 6.232], [6.773, 6.34, 7.63], [8.402, 3.732, 11.734], [10.044, 7.857, 10.096], [9.26, 3.594, 6.146], [5.319, 1.043, 6.722], [2.682, 3.115, 9.621], [4.003, 9.113, 14.314], [2.961, 1.151, 11.851], [9.29, 6.03, 7.827], [9.034, 8.709, 6.118], [0.013, 8.662, 5.469], [8.076, 6.075, 6.746], [2.578, 8.879, 5.808], [1.52, 6.485, 5.719], [8.101, 0.973, 6.221], [6.287, 9.254, 12.524], [2.963, 5.705, 11.428], [9.033, 7.721, 11.358], [9.217, 8.72, 12.602], [3.565, 8.89, 8.238], [4.25, 2.17, 6.326], [5.945, 0.359, 14.344], [7.997, 1.447, 12.631], [6.889, 5.469, 22.825], [8.7, 8.697, 15.242], [4.176, 5.706, 22.925], [8.1, 9.097, 18.914], [0.468, 0.686, 14.37], [2.55, 0.937, 15.47], [4.567, 1.985, 18.837], [4.293, 1.804, 22.964], [8.2, 0.355, 22.967], [3.445, 7.479, 16.721], [6.963, 4.076, 19.504], [0.16, 4.313, 16.477], [6.597, 7.592, 15.661], [6.958, 7.397, 22.138], [1.394, 3.662, 21.356], [5.255, 7.419, 23.358], [10.474, 3.586, 22.944], [2.366, 1.711, 13.25], [8.32, 1.494, 20.555], [9.996, 0.309, 16.108], [9.463, 0.062, 18.202], [6.406, 0.85, 16.235], [10.266, 2.153, 16.868], [2.521, 4.03, 19.837], [9.551, 9.177, 22.76], [2.112, 7.001, 19.679], [2.63, 5.258, 18.419], [7.502, 7.244, 18.708], [9.096, 2.093, 18.689], [8.017, 8.155, 23.531], [8.304, 6.279, 20.994], [9.167, 5.206, 22.518], [5.684, 2.053, 21.531], [4.432, 0.061, 18.968], [2.707, 2.213, 21.882], [4.887, 5.493, 21.11], [8.261, 0.839, 15.308], [2.322, 5.119, 22.362], [2.971, 0.095, 23.124], [8.476, 9.11, 21.049], [6.378, 3.975, 21.376], [4.79, 10.255, 16.965], [2.647, 9.636, 18.25], [6.458, 10.345, 19.36], [10.25, 6.866, 23.004], [4.166, 9.033, 22.594], [3.106, 9.464, 16.122], [5.106, 6.358, 16.122], [4.624, 3.754, 23.439], [5.484, 0.114, 23.084], [8.012, 3.393, 22.423], [2.014, 3.801, 17.211], [9.964, 7.874, 18.955], [9.024, 5.985, 19.036], [4.492, 5.078, 17.699], [9.378, 1.898, 22.301], [8.586, 3.984, 15.319], [0.199, 0.449, 22.912], [9.736, 3.997, 18.588], [5.739, 3.427, 17.956], [6.82, 0.213, 21.459], [1.25, 8.031, 18.079], [5.993, 4.082, 13.342], [2.87, 7.447, 22.82], [1.68, 0.317, 21.391], [8.896, 5.638, 16.911], [1.286, 6.924, 21.613], [5.791, 8.868, 21.191], [0.385, 1.843, 20.692], [0.045, 5.294, 20.877], [0.828, 8.893, 21.727], [3.455, 10.038, 20.736], [9.661, 7.419, 14.12], [7.366, 2.104, 17.659], [0.162, 5.848, 14.699], [7.595, 3.159, 13.747], [7.54, 8.519, 15.964], [8.0, 4.842, 16.21], [4.536, 5.59, 14.456], [6.66, 4.88, 16.532], [5.024, 4.967, 13.271], [5.0, 8.627, 10.362], [5.145, 2.472, 16.218], [0.209, 4.098, 12.613], [4.42, 5.354, 12.044], [3.117, 2.852, 15.829], [0.974, 9.128, 16.336], [1.747, 1.093, 14.332], [8.037, 10.209, 13.551], [7.313, 9.444, 16.981]]}, "structure_after_r2SCAN": {"cell_angstrom": [10.5, 10.5, 29.0], "elements": "O O O Si O O Si Si O O O O O O Si O O Si Si O O O Si O O Si Si Si Si O O O Si Si O O O O O O O O O Si O Si O O O O O O Si Si Si O Si O Si O Si O O Si O Si Si O O O O O O O Hf Hf O O O Hf O O O Hf O Hf Hf O O O O Hf O Hf O O Hf O Hf O Hf O O Hf O Hf O O O O O O Hf O O O O Hf Hf Hf O O O O O Hf O Hf O O O Hf Hf Hf O O Hf O Hf O O O O O Mg O O Mg B B O O B O O O O Mg O B Mg O", "tags": "010101000100110001111001111100000010100001110011001100111000000011110011212111122111122221111111211112222122122221112211222111121211211221221121111111111111111111", "positions_angstrom": [[1.491, 1.993, 9.091], [2.377, 4.502, 10.422], [9.067, 2.102, 5.585], [5.101, 10.01, 13.308], [9.126, 8.83, 7.743], [2.069, 5.92, 12.667], [10.117, 4.784, 8.467], [3.852, 3.66, 6.754], [1.049, 8.034, 7.809], [4.312, 0.243, 12.106], [8.272, 7.332, 5.742], [5.706, 0.946, 8.312], [7.439, 2.129, 9.987], [0.271, 10.171, 9.174], [5.2, 6.271, 7.369], [8.322, 10.027, 5.547], [3.523, 3.583, 8.314], [0.714, 0.928, 10.048], [1.163, 4.994, 13.631], [0.892, 6.387, 17.437], [7.518, 7.656, 10.796], [2.605, 4.09, 5.842], [10.39, 8.672, 8.745], [1.784, 0.379, 11.144], [9.326, 6.28, 12.082], [8.477, 2.168, 11.223], [6.484, 8.888, 10.886], [9.674, 4.774, 11.576], [1.323, 4.971, 6.216], [8.034, 4.657, 5.939], [4.728, 7.453, 6.363], [4.507, 6.543, 8.816], [7.152, 0.854, 9.063], [3.943, 8.838, 6.659], [2.84, 7.178, 10.526], [4.949, 4.838, 6.664], [10.121, 4.793, 10.042], [9.481, 3.463, 7.763], [6.614, 1.457, 5.866], [8.233, 0.871, 7.844], [0.058, 4.29, 5.477], [7.204, 10.068, 10.036], [1.676, 3.902, 14.68], [3.892, 7.857, 9.484], [1.112, 4.947, 7.844], [1.286, 8.006, 6.197], [9.937, 1.666, 10.723], [3.554, 2.251, 10.671], [4.82, 10.1, 6.232], [6.773, 6.34, 7.63], [8.43, 3.759, 11.693], [10.061, 7.83, 10.078], [9.26, 3.594, 6.146], [5.319, 1.043, 6.722], [2.683, 3.111, 9.598], [4.07, 9.192, 14.231], [3.054, 1.181, 11.768], [9.29, 6.03, 7.827], [9.034, 8.709, 6.118], [0.013, 8.662, 5.469], [8.076, 6.075, 6.746], [2.578, 8.879, 5.808], [1.52, 6.485, 5.719], [8.101, 0.973, 6.221], [6.341, 9.243, 12.485], [2.986, 5.73, 11.335], [9.048, 7.725, 11.336], [9.254, 8.765, 12.539], [3.565, 8.89, 8.238], [4.25, 2.17, 6.326], [6.037, 0.43, 14.244], [7.996, 1.48, 12.561], [6.908, 5.864, 22.588], [8.792, 8.902, 15.153], [4.196, 6.101, 22.687], [8.128, 9.384, 18.71], [0.55, 0.901, 14.175], [2.579, 1.134, 15.384], [4.608, 2.287, 18.589], [4.313, 2.198, 22.727], [8.22, 0.749, 22.729], [3.47, 7.652, 16.622], [6.999, 4.431, 19.276], [0.231, 4.547, 16.366], [6.656, 7.827, 15.468], [6.978, 7.791, 21.901], [1.414, 4.057, 21.118], [5.275, 7.814, 23.12], [10.494, 3.981, 22.707], [2.536, 1.84, 13.144], [8.342, 1.862, 20.334], [10.102, 0.564, 15.927], [9.543, 0.31, 18.006], [6.486, 1.062, 16.1], [10.391, 2.401, 16.701], [2.549, 4.463, 19.621], [9.571, 9.571, 22.522], [2.182, 7.383, 19.492], [2.741, 5.674, 18.192], [7.554, 7.536, 18.445], [9.202, 2.354, 18.496], [8.037, 8.549, 23.294], [8.323, 6.674, 20.756], [9.186, 5.601, 22.281], [5.703, 2.448, 21.294], [4.47, 0.368, 18.759], [2.727, 2.607, 21.645], [4.906, 5.888, 20.872], [8.348, 1.056, 15.168], [2.342, 5.513, 22.124], [2.991, 0.49, 22.886], [8.495, 9.504, 20.812], [6.398, 4.369, 21.139], [4.827, 10.49, 16.796], [2.656, 9.929, 18.063], [6.501, 10.696, 19.116], [10.27, 7.261, 22.767], [4.186, 9.428, 22.357], [3.149, 9.653, 15.991], [5.172, 6.58, 15.914], [4.644, 4.148, 23.202], [5.504, 0.508, 22.847], [8.031, 3.788, 22.186], [2.125, 4.176, 17.04], [9.969, 8.198, 18.827], [9.08, 6.286, 18.816], [4.6, 5.335, 17.493], [9.398, 2.293, 22.064], [8.66, 4.187, 15.133], [0.218, 0.843, 22.674], [9.784, 4.269, 18.378], [5.838, 3.698, 17.72], [6.84, 0.608, 21.221], [1.23, 8.344, 17.933], [6.048, 4.182, 13.214], [2.889, 7.841, 22.583], [1.7, 0.711, 21.154], [8.95, 5.899, 16.68], [1.306, 7.318, 21.375], [5.811, 9.262, 20.954], [0.398, 2.223, 20.425], [0.049, 5.674, 20.628], [0.848, 9.287, 21.49], [3.464, 10.41, 20.519], [9.781, 7.566, 14.118], [7.464, 2.376, 17.475], [0.303, 5.976, 14.617], [7.625, 3.235, 13.664], [7.597, 8.734, 15.817], [8.076, 5.076, 15.984], [4.616, 5.771, 14.266], [6.728, 5.119, 16.279], [5.091, 5.073, 13.117], [5.023, 8.601, 10.346], [5.24, 2.685, 16.009], [0.248, 4.157, 12.571], [4.471, 5.413, 11.883], [3.193, 3.047, 15.742], [1.022, 9.328, 16.125], [1.834, 1.298, 14.206], [8.092, 10.272, 13.479], [7.329, 9.68, 16.801]]}, "run_times": ["melt and quench of 2 cells with the learned potential PET-MAD, 64 runs (162 atoms): 2,674 to 4,575 s each on 4 vCPUs (AMD EPYC, Intel Xeon).", "r²SCAN relaxation, 128 runs (162 atoms): 99 to 1,332 s each on 16 vCPUs (AMD EPYC, Intel Xeon).", "HSE06 single point, 4 runs (162 atoms): 365 to 832 s each on 16 vCPUs (AMD EPYC, Intel Xeon)."]}